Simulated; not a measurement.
{"formula": "Al2SiTe", "space_group": "I-42d", "property": "point defect", "of": {"defect": "N on Te's site"}, "method": {"name": "HSE06 supercell at one k-point, with the atoms held where r²SCAN+rVV10 left them after a search in PBEsol, and corrected for its size", "program": "VASP 6.6.1, with our DFT code for the band gap and the permittivities, and pydefect 0.10.1 for the correction"}, "notes": ["Charges from +1 to −1 were calculated, in a supercell of 48 atoms whose images lie 11.1 Å apart. There, at one mean-value k-point, away from Γ, VASP relaxed eight defect structures with PBEsol, and then, with r²SCAN+rVV10, the best at each charge that the defect held. A relaxation stops, often at its first step in the second functional, once it is predicted to gain under 4 meV more in the first or 8 meV in the second, and that gain is counted. One that runs out of steps may have up to 50 meV left. The size correction (after Kumagai and Oba) uses a static permittivity of 11.5 to 12.1 by axis.", "Only the nearest neighbours are listed, so longer bonds may be left out.", "A shallow level's depth isn't the hybrid's own, since the model takes its mass and permittivity from the study in r²SCAN.", "The remaining notes are on the crystal's structure and ground state.", "The gap in r²SCAN+rVV10 is typically 20 to 30% too narrow, by our tests.", "With spin–orbit coupling a gap in r²SCAN+rVV10 is usually too narrow, so it needn't be nearer the real one than the gap without."], "caution": "Some of these results are doubtful; see the notes after them.", "structure": {"cell": {"a": 5.941, "c": 11.883}, "sites": [["Al", "8d", 0.2047, 0.25, 0.125], ["Si", "4a", 0, 0, 0], ["Te", "4b", 0, 0, 0.5]], "relaxed_in": "r²SCAN+rVV10", "starting_structure": "a calculated one from the Alexandria database"}, "values": {"host_band_gap_eV": 1.58, "stable_charges": [0, -1], "transition_levels": [{"charges": "0/-1", "above_valence_band_eV": 0.04, "below_conduction_band_eV": 1.54, "kind": "shallow acceptor"}]}, "ground_state": {"method": "r²SCAN+rVV10", "program": "our DFT code", "energy_above_hull_meV_per_atom": 41, "magnetic_order": "none"}, "notes_on_the_results": {"notes": ["VASP then ran HSE06 on two of the defect's structures and on the perfect cell, with the atoms held. Those are the states that were stable in r²SCAN or might become so, and the hybrid hasn't tested any other charge. The valence-band top is the perfect cell's highest level, moved by r²SCAN's step from its k-point to the true top, and the gap of 1.6 eV is HSE06's by our DFT code. These values leave out spin–orbit coupling, which narrows the ground state's gap by 0.12 eV.", "As the Fermi level rises through the gap, the defect's charge goes from 0 to −1. (0/−1) is shallow: no deeper state of its hole was found, and a hydrogen-like model with a calculated band mass of 0.46 free-electron masses binds it by roughly 0.044 eV. No positive state was found to be stable in the gap.", "Counting from the valence-band top, the study from r²SCAN+rVV10's energies, in the same gap, has (0/−1) shallow, about 0.044 eV from the valence-band top by a hydrogen-like model.", "At a charge of −1, it has 4 Al at 2.04 Å, where Te had 4 Al at 2.74 Å, and 4 Al atoms have moved 0.7 Å towards the defect's site.", "In HSE06 some of the charge is in a band at a charge of 0, so that state is left out.", "These further numbers aren't settled. A state at a charge of 0 isn't counted, since some of the charge is in a band. If it is counted, then by HSE06's own states, at 0 and −1, (0/−1) lies 0.20 eV above the valence-band top. The energy of so spread a hole depends on the cell. At its one k-point, the perfect crystal's highest filled level lies 0.21 eV below the valence-band top, and the hole gains up to 0.10 eV by exchange with itself."], "on_the_method": {"known_error": "Only two deep acceptors' levels were checked, which were 0.06 and 0.13 eV deeper than measured."}}, "run_times": {"this_property": ["Our DFT code, r²SCAN single point, 2 runs (8 atoms): 4 s (75 k-points) and 9 s (200 k-points) on 4 vCPUs.", "Our DFT code, r²SCAN single point with band energies, 3 runs (8 atoms, 75 k-points): from 5 s (bands at 6 k-points) to 8 s (bands at 22 k-points) on 4 vCPUs, summing to 20 s.", "Our DFT code, HSE06 single point with band energies (8 atoms, 75 k-points, bands at 3 k-points): 58 s on 16 vCPUs (AMD EPYC).", "Our DFT code, r²SCAN single point with band energies (8 atoms, 5×5×5 k-mesh, bands at 4 k-points): 7 s on 4 vCPUs (AMD EPYC).", "Our DFT code, r²SCAN DFPT Γ-point phonons, permittivity and Born charges with their ground state (8 atoms, 147 k-points, 8×8×8 k-mesh for the density and further k-points of its own for the field's response): 28 s on 16 vCPUs (AMD EPYC).", "pydefect, finite-size charge corrections, 8 runs: 2 to 3 s each on 4 vCPUs, summing to 20 s.", "Its runs, timed or not, include those on the perfect crystal, and the semilocal search for the defect's structures."]}}